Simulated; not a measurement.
{"formula": "CuMgTi(PO4)3", "space_group": "R3c", "property": "band gap and magnetic moments under pressure", "method": {"name": "r²SCAN, from cells of slightly less and more volume with the shape and atoms relaxed, at 0 K", "program": "dft", "known_error": "In our tests of r²SCAN on nine mostly stiff crystals without moments, the gap's dE/d ln V was on average 1.0 eV from the measured one and its dE/dP 7 meV per GPa, though a soft crystal's error per GPa can be many times that, and those tests say nothing of a magnet's slopes."}, "notes": ["The remaining notes are on the crystal's structure and ground state.", "r²SCAN can choose the wrong magnetic order, or give one to a crystal that really has none."], "caution": "The crystal's structure or ground state is in some doubt; see the notes after the results.", "values": {"gap_slope_with_pressure_meV_per_GPa": 28.2, "gap_slope_with_log_volume_eV": -3.83, "least_direct_gap_slope_with_log_volume_eV": -3.94, "log_moment_slope_with_log_volume": -0.14, "hydrostatic_bulk_modulus_GPa": 136}, "structure": {"cell": {"a": 8.506, "c": 20.33}, "sites": [["Cu", "6a", 0, 0, 0.0016], ["Mg", "6a", 0, 0, 0.1414], ["Ti", "6a", 0, 0, 0.2873], ["P", "18b", -0.0014, 0.2933, 0.3953], ["O", "18b", 0.003, 0.2004, 0.4578], ["O", "18b", 0.0175, 0.1816, 0.0687], ["O", "18b", 0.148, 0.4754, 0.0004], ["O", "18b", 0.1693, 0.4829, 0.3854]], "relaxed_in": "r²SCAN", "starting_structure": "a calculated one from the Materials Project"}, "ground_state": {"method": "r²SCAN", "program": "dft", "energy_above_hull_meV_per_atom": 53, "band_gap_eV": 1.07, "magnetic_order": "antiferromagnetic"}, "notes_on_the_results": {"notes": ["With 2% less and more volume (steps of 0.02 in ln V), and the shape and atoms relaxed, in the same magnetic order, the pressure changes by +2.84 and −2.58 GPa, which is a bulk modulus of 136 GPa. Each 1% of volume changes a by 0.28% and c by 0.44%.", "The r²SCAN gap changes by +77 meV when squeezed and by −76 meV when stretched, so dE/d ln V is −3.83 eV and dE/dP is 28.2 meV per GPa.", "The least direct gap changes by +80 meV when squeezed and by −78 meV when stretched, so its dE/d ln V is −3.94 eV and its dE/dP is 29.1 meV per GPa.", "The integral of the spin density's size, which is 0.10 μB per atom, changes by +0.25% when squeezed and by −0.32% when stretched, so d ln m/d ln V is −0.14.", "The remaining notes are on the crystal's structure and ground state.", "Without a U, the gap in r²SCAN of a compound with moments on an open d shell can be several times too narrow."]}, "run_times": {"this_property": ["r²SCAN relaxation in a fixed cell, 5 runs (36 atoms, 98 k-points, spin-polarised): from 53 s (1 step) to 2.7 min (6 steps) on 16 vCPUs (Intel Xeon), summing to 9.5 min.", "r²SCAN single point with band energies, 3 runs (36 atoms, 98 k-points, spin-polarised): from 30 s (bands at 16 k-points) to 86 s (bands at 32 k-points) on 16 vCPUs, summing to 3.0 min.", "Together these used 3.3 vCPU-hours."]}}